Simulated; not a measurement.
{"formula": "Cu2In2Se3S", "space_group": "C2", "property": "relaxed structure and formation energy", "method": {"name": "r²SCAN", "program": "dft", "known_error": "On compounds other than oxides and halides in our tests, it missed measured formation enthalpies by 0.06 eV per atom and volumes by 1.6% on average. Its competing phases and elements may have used one too. Put on one zero, their energies agreed within 0.13 meV per atom in nine of ten, but about one magnetic run in fifty ended in another state."}, "notes": ["A learned potential took the relaxation's first steps, and DFT finished it. No distortion of lower symmetry was looked for, except any that an order of spins or orbitals brings, so the crystal may be unstable against one.", "The hull is built from a list of measured and predicted phases of these elements, in the same method. Most of those were relaxed by a learned potential and then loosely by DFT, which in a few left the potential's cell as it was.", "In our tests the cohesive energies of 22 transition metals missed by 0.4 eV per atom on average, and a compound carries its elements' errors in proportion.", "A label such as Se1 counts that element's sites, in the structure's order.", "Our list of phases has no other structure of this formula, so none was compared.", "r²SCAN puts Cu's and Ag's filled d levels too high, so such a compound's gap is typically 0.6 to 1.1 eV too narrow, and can close."], "caution": "Some of these results are doubtful; see the notes after them.", "structure": {"cell": {"a": 12.878, "b": 5.727, "c": 5.736, "beta": 116.42}, "sites": [["Cu", "4c", 0.118, 0, 0.8516], ["In", "4c", 0.1237, 0.4808, 0.3776], ["Se", "2a", 0, 0.7674, 0], ["Se", "4c", 0.2502, 0.2362, 0.2175], ["S", "2b", 0, 0.215, 0.5]], "relaxed_in": "r²SCAN", "before_relaxation": {"source": "a calculated one, made by putting other elements into a structure from the Materials Project or the Crystallography Open Database and relaxing it with the learned potential PET-OMat", "space_group": "C2", "cell": {"a": 12.996, "b": 5.785, "c": 5.798, "beta": 116.47}, "sites": [["Cu", "4c", 0.1178, 0, 0.8506], ["In", "4c", 0.1238, 0.4815, 0.3775], ["Se", "2a", 0, 0.7698, 0], ["Se", "4c", 0.25, 0.2361, 0.2155], ["S", "2b", 0, 0.2142, 0.5]]}}, "values": {"formation_energy_eV_per_atom": -0.577, "energy_above_hull_meV_per_atom": 2, "cohesive_energy_eV_per_atom": 3.47, "band_gap_eV": 0.15, "gap_is_direct": true, "least_direct_gap_eV": 0.15, "density_g_per_cm3": 5.49, "volume_Å3_per_atom": 23.68, "magnetic_order": "none", "dimensions_of_bonding": 3, "is_polar": true, "nearest_neighbours_Å": {"Cu–S": 2.27, "Cu–Se": 2.43, "In–S": 2.52}, "neighbours": {"Cu": "1 S at 2.27 Å and 3 Se (1 at 2.43 and 2 at 2.44 Å) [CuSSe₃ tetrahedron, angles 102 to 116°]", "In": "1 S at 2.52 Å and 3 Se (2 at 2.61 and 1 at 2.62 Å) [InSSe₃ tetrahedron]", "Se1": "2 Cu at 2.44 Å and 2 In at 2.62 Å", "Se2": "2 Cu at 2.43 and 2.44 Å and 2 In at 2.61 Å", "S": "2 Cu at 2.27 Å (114° apart) and 2 In at 2.52 Å"}, "shortest_distances_of_other_pairs_Å": {"Cu–Cu": 3.82, "Cu–In": 3.89}, "lowest_mixture_of_other_formulas": [{"formula": "CuInSe2", "space_group": "I-42d", "share_of_atoms": 0.75, "formation_energy_eV_per_atom": -0.559, "structure_is_from": "the Materials Project"}, {"formula": "CuInS2", "space_group": "I-42d", "share_of_atoms": 0.25, "formation_energy_eV_per_atom": -0.64, "structure_is_from": "the Materials Project"}], "energy_above_that_mixture_meV_per_atom": 2}, "measured": ["Measured on CuInS0.5Se1.5 (alloy, I-42d): band gap 1.0 eV (film, spray pyrolysis).", "Measured on CuInSe1.5S0.5 (alloy, I-42d): band gap 1.1 eV (film, 295 K, optical transmission)."], "notes_on_the_results": {"notes": ["With a gap as narrow as this crystal's, r²SCAN can put the wrong valley lowest, as it does in Ge.", "Through its 3 Se and 1 S, Cu shares corners with 4 Cu (Cu–S/Se–Cu 114 to 118°) and 8 In. Through its 3 Se and 1 S, In shares corners with 8 Cu and 4 In (In–S/Se–In 102 to 106°).", "The formation energy is relative to fcc Cu, tetragonal In, trigonal Se and orthorhombic S₈.", "The relaxed crystal is itself among the listed phases, one from OQMD.", "No moments survive from a start with parallel spins.", "The band gap is direct, at Γ."]}, "run_times": {"relaxation_and_ground_state": ["The learned potential PET-MAD, first guess at the structure, which DFT may not use (8 atoms): 11 s on 4 vCPUs (AMD EPYC).", "r²SCAN single point, 5 runs (8 atoms): from 7 s (60 k-points, light settings) to 29 s (256 k-points) on 4 vCPUs (AMD EPYC), summing to 90 s.", "r²SCAN relaxation (8 atoms, 96 k-points, 5 steps): 18 s on 16 vCPUs (AMD EPYC).", "r²SCAN single point with band energies (8 atoms, 128 k-points, bands at 172 k-points): 13 s on 16 vCPUs (AMD EPYC).", "r²SCAN single point with band energies, 2 runs (8 atoms, 128 k-points, bands at 5 k-points): 14 to 15 s each on 4 vCPUs (AMD EPYC).", "Together these used 17 vCPU-minutes."]}}